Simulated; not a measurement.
{"formula": "RbNpCl2F6", "space_group": "Immm", "property": "electric field gradients and quadrupole couplings", "method": {"name": "r²SCAN+rVV10", "program": "dft", "known_error": "In our tests on 74 crystals, none a known magnet or with a U, 83 quadrupole couplings lay typically 10% from the measured ones, but small ones can be far off, and in four salts with nearly degenerate d orbitals Fe's Mössbauer splittings were mostly 1.6 to 3 times too large."}, "notes": ["The gradients are for atoms at rest. Vzz is the tensor's principal value of largest size. A coupling is the size of eQVzz/h, for the isotope's tabulated quadrupole moment Q (Stone, IAEA, INDC(NDS)-0833, 2021). A site's number counts its element's sites in the structure's order.", "Spin–orbit coupling is left out, which can move the gradients at and beside Np. In our tests it moved some heavy elements' by next to nothing, and Bi's in Bi₂Se₃ by over half.", "The gradients are those of the magnetic state, whose order, uneven filling of the orbitals or slight distortion can give a site a gradient or an asymmetry that the structure's symmetry forbids. Where it makes a site's atoms differ, the largest is given. An NQR line leaves out the hyperfine field of that order, which would split it.", "The remaining notes are on the crystal's structure and ground state.", "A partly filled 5f shell has several states in r²SCAN, and a calculation can end in one that is up to 0.1 eV per atom above the lowest, with another gap and another ranking of the magnetic orders.", "The ground state's moments on neptunium are the spins alone, without the orbital moments that spin–orbit coupling brings. The real moments on neptunium, and their order, may be quite different, or they may vanish.", "r²SCAN puts the filled 5f levels of neptunium too high and the empty ones too low, so the real gap may be much wider than r²SCAN's, as it was by 1.5 to 2 eV in our tests of three dioxides.", "r²SCAN+rVV10 can choose the wrong magnetic order, or give one to a crystal that really has none."], "caution": "The crystal's structure or ground state is in some doubt; see the notes after the results.", "values": {"sites": {"Rb": {"Vzz_1e21_V_per_m2": -5.17, "asymmetry": 0.3, "isotope": "87Rb", "quadrupole_coupling_size_MHz": 16.7, "highest_NQR_line_MHz": 8.48}, "Np": {"Vzz_1e21_V_per_m2": null}, "Cl": {"Vzz_1e21_V_per_m2": 56.9, "asymmetry": 0.05, "Vzz_axis": "along c (towards a neighbouring Cl)", "isotope": "35Cl", "quadrupole_coupling_size_MHz": 112, "highest_NQR_line_MHz": 56.2}, "F1": {"Vzz_1e21_V_per_m2": 4.51, "asymmetry": 0.53}, "F2": {"Vzz_1e21_V_per_m2": 5.73, "asymmetry": 0.22}}}, "structure": {"cell": {"a": 6.371, "b": 7.842, "c": 9.573}, "sites": [["Rb", "2a", 0, 0, 0], ["Np", "2c", 0.5, 0.5, 0], ["Cl", "4j", 0.5, 0, 0.1044], ["F", "4i", 0, 0, 0.2816], ["F", "8n", 0.2633, 0.3215, 0]], "relaxed_in": "r²SCAN+rVV10", "starting_structure": "a calculated one from the Alexandria database"}, "ground_state": {"method": "r²SCAN+rVV10", "program": "dft", "energy_above_hull_meV_per_atom": 77, "magnetic_order": "ferromagnetic", "kind_of_order_is_decided_in_this_method": false}, "notes_on_the_results": {"notes": ["In 10²¹ V/m², Vzz comes out as +11.7 (asymmetry 0.45) at Np. That isn't given as a value, since the f shell may be partly filled, and this calculation can't be relied on for which of its orbitals are filled.", "By Löwdin's projections, Cl's p orbital along the axis of Vzz holds 1.04 electrons, and the two across it 1.97 each on average. These counts move charge from anions to cations, so they compare only between sites with like neighbours, and to about 0.03 electron. In our tests such counts followed large changes of a gradient, but not always those of about 10%.", "The remaining notes are on the crystal's structure and ground state.", "The crystal's relaxation began in space group Pmmn with 20 atoms in the primitive cell, and ended within 0.03 Å of the higher symmetry of space group Immm.", "The crystal's strongest bonds, judged by their lengths, formed layers before its relaxation, and now form a three-dimensional network.", "The magnetic order is undecided, since the lowest states are too close to rank with confidence."]}, "run_times": {"this_property": ["r²SCAN+rVV10 single point with electric field gradients, 2 runs (20 atoms, 80 k-points, spin-polarised): 63 to 64 s each on 16 vCPUs (Intel Xeon).", "r²SCAN+rVV10 single point, 2 runs (20 atoms, 80 k-points, spin-polarised): 51 to 79 s each on 16 vCPUs (Intel Xeon).", "Together these used 69 vCPU-minutes."]}}